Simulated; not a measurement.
{"formula": "CuMg2GaSe4", "space_group": "I-42m", "property": "Seebeck coefficient against doping and temperature", "of": {"carriers": "electrons"}, "method": {"name": "Boltzmann equation at a constant relaxation time, on r²SCAN's bands with spin–orbit coupling", "program": "The DFT code and BoltzTraP2 26.3.1", "known_error": "In our only tests with gaps over 1 eV in r²SCAN, on three oxides and TiCoSb, whose gaps reach 2.2 eV, it fell short of all 14 measured coefficients, typically by a third."}, "notes": ["BoltzTraP2 interpolated the bands from 87 k-points that symmetry leaves distinct, and misses further points near the edges by about 3 meV.", "Each mass is that of one parabolic band with as many electrons and the same conductivity or Seebeck coefficient.", "The values without an axis are for grains of all orientations side by side.", "While one sign of carrier conducts, the coefficient depends on how the relaxation time changes with energy, and not on its length. The second set of values has scattering in proportion to the density of states, which in doped crystals missed measurements by more, nearly always falling short, and sometimes had the wrong sign.", "Doping only moves the Fermi level in the static crystal's bands, which is crude at 10²¹ per cm³. Phonon drag and polarons are left out, and whether the crystal can be so doped or so heated isn't calculated.", "The remaining notes are on the crystal's structure and ground state.", "r²SCAN puts Cu's and Ag's filled d levels too high, so such a compound's gap is typically 0.6 to 1.1 eV too narrow, and can close."], "caution": "Some of these results are doubtful; see the notes after them.", "structure": {"cell": {"a": 5.779, "c": 11.509}, "sites": [["Cu", "2a", 0, 0, 0], ["Mg", "4d", 0, 0.5, 0.25], ["Ga", "2b", 0, 0, 0.5], ["Se", "8i", 0.2481, 0.2481, 0.3837]], "relaxed_in": "r²SCAN", "starting_structure": "a calculated one, made by putting other elements into a structure from the Materials Project or the Crystallography Open Database and relaxing it with the learned potential PET-OMat"}, "values": {"net_doping_per_cm3": [1e+18, 1e+19, 1e+20, 1e+21], "seebeck_coefficient_microvolt_per_K": {"300 K": [-269, -104, -31, null], "600 K": [-361, -177, -71, null], "900 K": [-426, -237, -114, null]}, "seebeck_coefficient_with_scattering_by_density_of_states_microvolt_per_K": {"300 K": [-217, -66, 2, null], "600 K": [-303, -123, 0, null], "900 K": [-355, -166, -16, null]}, "seebeck_coefficient_by_axis_microvolt_per_K": {"a": {"300 K": [-269, -104, -31, null], "600 K": [-361, -178, -73, null], "900 K": [-427, -239, -119, null]}, "c": {"300 K": [-268, -104, -30, null], "600 K": [-360, -177, -67, null], "900 K": [-422, -234, -102, null]}}, "conductivity_over_relaxation_time_1e18_per_ohm_m_s": {"300 K": [0.16, 1.5, 10, null], "600 K": [0.14, 1.4, 10, null], "900 K": [0.13, 1.2, 9.3, null]}, "conductivity_over_relaxation_time_by_axis_1e18_per_ohm_m_s": {"a": {"300 K": [0.16, 1.5, 11, null], "600 K": [0.15, 1.4, 10, null], "900 K": [0.13, 1.3, 9.7, null]}, "c": {"300 K": [0.15, 1.4, 9.7, null], "600 K": [0.13, 1.3, 9.2, null], "900 K": [0.12, 1.1, 8.4, null]}}, "undoped_seebeck_coefficient_microvolt_per_K": {"900 K": -692}, "undoped_seebeck_coefficient_with_scattering_by_density_of_states_microvolt_per_K": {"900 K": -729}, "undoped_seebeck_coefficient_by_axis_microvolt_per_K": {"a": {"900 K": -682}, "c": {"900 K": -715}}, "undoped_conductivity_over_relaxation_time_1e18_per_ohm_m_s": {"900 K": 0.0017}, "undoped_conductivity_over_relaxation_time_by_axis_1e18_per_ohm_m_s": {"a": {"900 K": 0.0018}, "c": {"900 K": 0.0016}}, "undoped_carriers_of_each_sign_per_cm3": {"900 K": 1.3e+16}, "fermi_level_above_the_conduction_band_bottom_eV": {"300 K": [-0.01, 0.09, 0.36, null], "600 K": [-0.08, 0.06, 0.34, null], "900 K": [-0.18, 0.01, 0.3, null]}, "conductivity_mass_in_electron_masses": {"300 K": [0.18, 0.19, 0.27, null], "600 K": [0.2, 0.21, 0.28, null], "900 K": [0.22, 0.23, 0.3, null]}, "seebeck_mass_in_electron_masses": {"300 K": [0.17, 0.18, 0.22, null], "600 K": [0.18, 0.18, 0.26, null], "900 K": [0.2, 0.2, 0.3, null]}, "highest_power_factor_over_relaxation_time_1e10_W_per_m_K2_s": {"300 K": 3.0, "600 K": 10, "900 K": 20}, "doping_at_that_power_factor_per_cm3": {"300 K": 2e+20, "600 K": 3e+20, "900 K": 3e+20}, "seebeck_coefficient_at_that_power_factor_microvolt_per_K": {"300 K": -39, "600 K": -69, "900 K": -93}, "with_a_coefficient_of_at_least_100_microvolt_per_K": {"highest_power_factor_over_relaxation_time_1e10_W_per_m_K2_s": {"300 K": 1.6, "600 K": 4.5, "900 K": 17}, "doping_at_that_power_factor_per_cm3": {"300 K": 6e+18, "600 K": 2e+19, "900 K": 2e+20}, "seebeck_coefficient_at_that_power_factor_microvolt_per_K": {"300 K": -134, "600 K": -132, "900 K": -100}}, "gap_of_these_bands_eV": 1.41}, "ground_state": {"method": "r²SCAN", "program": "dft", "energy_above_hull_meV_per_atom": 30, "magnetic_order": "none"}, "notes_on_the_results": {"notes": ["The bands have a gap of 1.41 eV, against a gap of 1.43 eV without spin–orbit coupling.", "Within 0.3 eV of their bottom, the conduction bands have minima at Γ (one valley).", "The undoped values hang on the gap, and the coefficient above all on the assumption that electrons and holes have the same relaxation time. At 900 K they hold only for a perfect crystal, since a real one's defects can outnumber so few carriers. At 900 K the coefficient can be tens of μV/K off, since the sums count no state over 18 kT from the Fermi level. At 300 and 600 K the gap is too wide for the sums to give them.", "A null Seebeck coefficient at one doping is where the Fermi level would lie over 0.5 eV beyond the gap, which wasn't calculated.", "The highest power factor is sought among the dopings of 10¹⁷ to 10²¹ per cm³ that give the coefficient the carriers' own sign, and leave the Fermi level within 0.5 eV of the gap. At 300, 600 and 900 K it is still rising at one of those limits. At 300, 600 and 900 K its coefficient is under 100 μV/K in size, so the carriers' own conduction of heat would leave a poor thermoelectric."]}, "run_times": {"this_property": ["r²SCAN+SOC single point with band energies, 4 runs (8 atoms, 75 k-points): from 22 s (bands at 3 k-points) to 78 s (bands at 27 k-points) on 4 vCPUs (Intel Xeon), summing to 3.5 min.", "BoltzTraP2, band interpolation and Boltzmann transport (8 atoms, 14 bands, 87 irreducible k-points): 16 s on 4 vCPUs (AMD EPYC).", "BoltzTraP2, band interpolation and search for valleys (8 atoms, 14 bands, 87 irreducible k-points): 8 s on 4 vCPUs (Intel Xeon).", "Together these used 16 vCPU-minutes."]}}